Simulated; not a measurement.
{"formula": "LuNbO4", "space_group": "C2/c", "property": "phonon spectrum", "method": {"name": "harmonic phonons by finite displacements in r²SCAN", "program": "The DFT code for the forces and phonopy 4.13 for the interpolation, with our own scripts for the force constants and sums", "known_error": "In our tests of r²SCAN on insulators without moments, the highest optical frequency at Γ, without any longitudinal shift, was typically 1.3% from the measured one (91 crystals) and the entropy at 298 K 1.2% (62), with nine in ten within about 6 and 4%, but one soft polar mode was 30% too low."}, "notes": ["The force constants are from frozen waves at 6 distinct wavevectors, on a superlattice that is at least 10 Å across.", "The LO–TO splitting is from Born charges and ε∞ found by perturbation theory with r²SCAN.", "The optical frequencies at Γ are without the shift of the longitudinal modes.", "The sums over the modes are given whether or not the crystal survives to each temperature, and leave out anharmonicity and thermal expansion.", "An instability between the calculated wavevectors could be missed, as could a weak one to a uniform strain.", "The Debye temperature is that of a Debye spectrum with the same mean frequency, and can lie far from the usual one, which rests on the sound waves.", "The dispersion's lines are in the reciprocal axes of the conventional cell, and run from Γ up to the wave that doubles the primitive cell. A point with * is interpolated, which is least sure for the lowest branches, and can make a real mode imaginary. At ζ = 0 the longitudinal modes have their shift for that direction.", "Wavevectors q are in the reciprocal axes of the conventional cell.", "The remaining notes are on the crystal's structure and ground state.", "In a wide-gap oxide of Ti, V, Nb, Ta, Mo or W, the gap in r²SCAN is typically 0 to 15% below the measured edge of absorption, by our tests."], "structure": {"cell": {"a": 7.015, "b": 10.833, "c": 5.054, "beta": 132.18}, "sites": [["Lu", "4e", 0, 0.1282, 0.25], ["Nb", "4e", 0, 0.6098, 0.25], ["O", "8f", 0.1652, 0.2881, 0.6631], ["O", "8f", 0.2498, 0.0324, 0.7931]], "relaxed_in": "r²SCAN", "starting_structure": "a calculated one from the Materials Project"}, "values": {"has_imaginary_modes": false, "highest_frequency_cm-1": 844, "optical_frequencies_at_gamma_cm-1": [114, 115, 122, 144, 153, 163, 179, 182, 192, 195, 224, 236, 237, 285, 324, 339, 341, 342, 383, 388, 427, 444, 452, 474, 547, 584, 633, 659, 675, 694, 713, 790, 812], "highest_longitudinal_frequency_at_gamma_cm-1": 842, "frequencies_at_zone_boundary_cm-1": {"q = (1, 0, 0)": [65, 65, 88, 90, 112, 129, 134, 135, 150, 155, 168, 183, 189, 215, 262, 267, 288, 302, 314, 329, 415, 425, 427, 428, 433, 448, 487, 518, 588, 659, 684, 710, 717, 735, 813, 820], "q = (1/2, 1/2, 0)": [67, 96, 105, 110, 120, 147, 155, 164, 170, 172, 176, 210, 213, 216, 232, 274, 281, 311, 324, 362, 377, 378, 412, 428, 449, 450, 483, 494, 613, 643, 646, 672, 732, 790, 809, 811], "q = (1/2, 1/2, 1/2)": [68, 89, 107, 112, 128, 131, 148, 155, 176, 185, 205, 205, 219, 237, 239, 269, 310, 324, 328, 342, 371, 378, 399, 444, 447, 461, 478, 491, 614, 621, 660, 671, 707, 785, 808, 844], "q = (0, 0, 1/2)": [94, 94, 105, 105, 114, 114, 146, 146, 204, 204, 222, 222, 233, 233, 274, 274, 333, 333, 337, 337, 369, 369, 399, 399, 448, 448, 480, 480, 617, 617, 670, 670, 746, 746, 808, 808], "q = (1, 0, 1/2)": [95, 95, 100, 100, 117, 117, 158, 158, 199, 199, 219, 219, 226, 226, 242, 242, 341, 341, 349, 349, 367, 367, 414, 414, 447, 447, 485, 485, 623, 623, 655, 655, 742, 742, 817, 817]}, "dispersion_cm-1": {"(ζ, 0, 0)": {"ζ = 0": [0, 0, 0, 114, 115, 122, 144, 154, 178, 179, 184, 195, 224, 233, 236, 237, 285, 324, 339, 342, 368, 388, 396, 427, 444, 452, 474, 547, 625, 633, 675, 694, 713, 790, 798, 812], "ζ = 1/2*": [63, 77, 111, 117, 125, 149, 152, 160, 169, 172, 176, 204, 213, 229, 234, 258, 274, 310, 332, 367, 368, 412, 417, 421, 429, 455, 478, 494, 619, 632, 655, 668, 745, 777, 807, 816], "ζ = 1": [65, 65, 88, 90, 112, 129, 134, 135, 150, 155, 168, 183, 189, 215, 262, 267, 288, 302, 314, 329, 415, 425, 427, 428, 433, 448, 487, 518, 588, 659, 684, 710, 717, 735, 813, 820]}, "(0, ζ, 0)": {"ζ = 0": [0, 0, 0, 114, 115, 122, 145, 153, 163, 179, 182, 192, 195, 224, 237, 281, 306, 324, 339, 341, 342, 383, 388, 427, 444, 474, 501, 555, 584, 659, 675, 694, 713, 746, 812, 821], "ζ = 1/2*": [38, 42, 80, 104, 110, 115, 136, 147, 158, 172, 174, 187, 191, 223, 242, 284, 305, 309, 314, 330, 367, 407, 412, 427, 444, 465, 494, 537, 585, 659, 680, 704, 712, 743, 812, 821], "ζ = 1": [65, 65, 88, 90, 112, 129, 134, 135, 150, 155, 168, 183, 189, 215, 262, 267, 288, 302, 314, 329, 415, 425, 427, 428, 433, 448, 487, 518, 588, 659, 684, 710, 717, 735, 813, 820]}, "(0, 0, ζ)": {"ζ = 0": [0, 0, 0, 114, 115, 122, 144, 159, 177, 179, 190, 195, 224, 236, 237, 237, 285, 324, 339, 342, 342, 388, 409, 427, 444, 452, 474, 547, 633, 656, 675, 694, 713, 790, 796, 812], "ζ = 1/4*": [60, 63, 108, 111, 125, 127, 144, 161, 180, 183, 203, 216, 223, 232, 242, 277, 294, 311, 333, 346, 359, 378, 411, 430, 434, 457, 464, 508, 625, 660, 665, 671, 713, 785, 807, 810], "ζ = 1/2": [94, 94, 105, 105, 114, 114, 146, 146, 204, 204, 222, 222, 233, 233, 274, 274, 333, 333, 337, 337, 369, 369, 399, 399, 448, 448, 480, 480, 617, 617, 670, 670, 746, 746, 808, 808]}}, "density_of_states": {"bin_width_cm-1": 50, "percent_of_modes": [1, 6, 13, 11, 10, 5, 9, 6, 8, 7, 1, 1, 5, 6, 3, 3, 5]}, "mean_frequency_cm-1": 364, "mean_frequency_by_element_cm-1": {"Lu": 129, "Nb": 265, "O": 448}, "debye_temperature_of_the_mean_frequency_K": 698, "widest_gap_cm-1": 29, "branch_groups": [{"branches": 28, "range_cm-1": [0, 555], "kinetic_energy_percent": {"O": 60, "Lu": 21, "Nb": 18}}, {"branches": 8, "range_cm-1": [584, 844], "kinetic_energy_percent": {"O": 89, "Nb": 11}}], "zero_point_energy_meV_per_atom": 67.7, "vibrational_free_energy_meV_per_atom": {"50 K": 68, "100 K": 66, "200 K": 56, "298 K": 40, "600 K": -48, "1000 K": -219}, "vibrational_entropy_J_per_K_mol_atoms": {"50 K": 1.3, "100 K": 5.1, "200 K": 13.1, "298 K": 19.9, "600 K": 34.7, "1000 K": 46.8}, "isochoric_heat_capacity_J_per_K_mol_atoms": {"50 K": 3.1, "100 K": 8.2, "200 K": 15.1, "298 K": 18.9, "600 K": 23.0, "1000 K": 24.2}, "isochoric_specific_heat_at_298_K_J_per_g_K": 0.341, "mean_on_site_force_constant_N_per_m": {"Lu": 211, "Nb": 596, "O": 227}, "rms_displacement_along_one_axis_at_298_K_Å": {"Lu": 0.065, "Nb": 0.062, "O": 0.081}, "rms_displacement_along_one_axis_at_0_K_Å": {"Lu": 0.03, "Nb": 0.032, "O": 0.055}, "rms_displacement_by_axis_at_298_K_Å": {"Lu": {"a": 0.066, "b": 0.065, "c": 0.067}, "Nb": {"a": 0.061, "b": 0.068, "c": 0.058}, "O": {"a": 0.082, "b": 0.08, "c": 0.083}}}, "ground_state": {"method": "r²SCAN", "program": "dft", "energy_above_hull_meV_per_atom": 0, "magnetic_order": "none"}, "notes_on_the_results": {"notes": ["The zone's boundary is listed only where a wave doubles the cell. The softest mode there has 61% of its kinetic energy on Lu and 29% on Nb, and moves the atoms mostly along a."]}, "run_times": {"this_property": ["r²SCAN single point, 21 runs (12 atoms, 96 k-points): 7 to 52 s each on 4 vCPUs, summing to 9.7 min.", "r²SCAN single point, 64 runs (24 atoms, 48 k-points): 11 to 48 s each on 16 vCPUs, summing to 21 min.", "r²SCAN DFPT permittivity and Born charges with their ground state (12 atoms, 75 k-points, 144-point k-mesh for the field's response in a reduced basis): 2.7 min on 16 vCPUs (AMD EPYC).", "phonopy, phonon spectrum and thermal properties from given force constants (12 atoms): 20 s on 4 vCPUs (Intel Xeon).", "phonopy, phonon density of states from given force constants (12 atoms): 9 s on 4 vCPUs (Intel Xeon).", "phonopy, phonon dispersion from given force constants (12 atoms): 1 s on 4 vCPUs (Intel Xeon).", "Together these used 6.9 vCPU-hours."]}}